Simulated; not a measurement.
{"material": "Hf0.5Zr0.5O2 with Y on 6.25% of the cation sites, Ga on 6.25% of the cation sites and compensating vacancies on 3.12% of the O sites, stress-free", "series": ["Hf0.5Zr0.5O2 with 2 X on cation sites, 2 Ga on cation sites and 2 anion vacancies, in a cell of 32 formula units, stress-free: the element X changes", "Hf0.5Zr0.5O2 with 2 Y on cation sites, 2 X on cation sites and 2 anion vacancies, in a cell of 32 formula units, stress-free: the element X changes", "Hf0.5Zr0.5O2 with n Y on cation sites, n Ga on cation sites and n anion vacancies, in a cell of 32 formula units, stress-free: the number n changes", "Fluorite oxides with 2 Y on cation sites, 2 Ga on cation sites and 2 anion vacancies, in a cell of 32 formula units, stress-free: the host changes"], "method": "Plane-wave PAW DFT in our DFT code, with static nuclei, in a neutral periodic cell of 32 formula units, Hf14Zr14Y2Ga2O62. Structures were searched with the learned potential PET-MAD, which also proposed the steps, and relaxed on r²SCAN+rVV10's forces at the k-point (¼, ¼, ¼). Values in r²SCAN, PBEsol and LDA are each relaxed again in that functional, on its own lattice, and HSE06's are single points on the r²SCAN+rVV10 structures. Energies, gaps and charges are taken on four k-points that include Γ, after a search for lower electronic states, which also tries spin in the main method, and in the others if the gap is narrow. A gap is between the last filled and the first empty level there, a defect's included. The smooth cutoff is centred at 570 eV, or 510 eV in HSE06. The cell's edges are free and its angles held, but for the monoclinic phase's own. The polar phase's long axis is a, its polar and spacer layers alternate along b, and its polar axis is c. Space groups are those of the pure oxides. Each phase was tested for a plateau by relaxing its atoms further, towards 0.001 eV/Å, and then its cell if they moved, and any fall of over 0.5 meV per formula unit was kept. The cations are in one fixed quasi-random arrangement. Coordinations are Hoppe's effective ones, with their weighted bond lengths. PET-MAD tried each compensating vacancy or guest anion on each site in turn, separately in each stress-free phase. With several such vacancies that reaches only a few of their arrangements, so a phase's lowest one may lie several to tens of meV per formula unit under the one that is given. The search for the tetragonal phase leans against forms in which Hf and Zr lose their eighth bond, and of two searches for a sevenfold phase, one that keeps it whole is preferred to one that half collapses. Two cells' levels are lined up by the mean electrostatic potential at their O atoms. There is no vibrational, surface or interface energy.", "known_errors": ["The checks against measurements give mean differences, for r²SCAN+rVV10 unless another method is named. Our marks were set beforehand. A value's is in brackets, and changes between compositions or stresses have to be within 50% of their size, with 80% going the right way.", "The polar phase's lattice constants, against measured ones of HfO2 with Ce, Y or Zr and of ZrO2: 0.6% off on 16 values (mark 1%). This met our marks.", "The HSE06 gap, against a film of Hf0.5Zr0.5O2: 6% too high on 1 value (mark 10%). This met our marks.", "The tetragonal phase's energy over the monoclinic's at 0 K, against the heats of that change in hot HfO2 and ZrO2: 28% too high on 2 values (mark 30%); the change is 98% off. This missed our marks.", "Whether the dopants with which one lab found a high remanent polarisation (Y, La, Sr, Ba, Nd, Sm and Er) favour polar over monoclinic HfO2, at 6.25%, more than those with a low one (Al, Ga, In, Mg, Co and Ni): 42 of 42 pairs go the right way. This met our marks. The order within either group wasn't tested.", "Which way HfO2's phases move with more Y, Sr, Ba, Mg or Ce, against experiment: 5 of 6 go the right way. This met our marks. The wrong one is Mg's.", "Other dopants weren't checked, nor the effects of vacancies or strain.", "VASP's r²SCAN+rVV10 differs by 6% on 23 energies (of 36 meV per formula unit on average).", "In undoped crystals, on 33 energies (of 47 meV per formula unit on average), the differences from the RPA are 6% for r²SCAN+rVV10, 33% for r²SCAN, 13% for PBEsol, 35% for LDA and 50% for HSE06.", "A doped cell's stress-free phases are searched twice, the second time harder. So a lower form may remain.", "Another quasi-random arrangement of the dopants changed 84 energies between phases by 24% on average, and 28 meV per formula unit at most."], "energy_over_the_polar_phase_meV_per_formula_unit": {"monoclinic (P2₁/c)": {"r²SCAN+rVV10": -21.9, "r²SCAN": -36.3, "PBEsol": -36.9, "LDA": -25.5, "HSE06": -47.8, "methods_agree_on_the_sign": "yes"}, "antipolar orthorhombic (Pbca)": {"r²SCAN+rVV10": 1.6, "r²SCAN": 5.3, "PBEsol": 4.0, "LDA": 3.4, "HSE06": 8.3, "methods_agree_on_the_sign": "too close to tell"}, "tetragonal (P4₂/nmc)": {"r²SCAN+rVV10": -25.2, "r²SCAN": -20.0, "PBEsol": -22.8, "LDA": -38.0, "HSE06": -18.7, "methods_agree_on_the_sign": "yes"}}, "lowest_of_these": {"r²SCAN+rVV10": "tetragonal", "r²SCAN": "monoclinic", "PBEsol": "monoclinic", "LDA": "tetragonal", "HSE06": "monoclinic"}, "r²SCAN+rVV10_over_the_polar_phase_in_two_other_quasi_random_arrangements_searched_once_meV_per_formula_unit": [{"monoclinic": -34.2, "antipolar": -10.6, "tetragonal": -18.8}, {"monoclinic": -37.4, "antipolar": -3.2, "tetragonal": -9.9}], "changes": {"from": "Hf0.5Zr0.5O2, stress-free", "the monoclinic (P2₁/c) phase's energy over the polar phase's, in meV per formula unit": {"r²SCAN+rVV10": 17.0, "r²SCAN": 19.4, "PBEsol": 19.5, "LDA": 18.7, "HSE06": 17.8, "methods_agree_on_the_sign": "yes"}, "the antipolar orthorhombic (Pbca) phase's energy over the polar phase's, in meV per formula unit": {"r²SCAN+rVV10": 18.4, "r²SCAN": 18.3, "PBEsol": 18.0, "LDA": 19.3, "HSE06": 18.8, "methods_agree_on_the_sign": "yes"}, "the tetragonal (P4₂/nmc) phase's energy over the polar phase's, in meV per formula unit": {"r²SCAN+rVV10": -79.1, "r²SCAN": -76.4, "PBEsol": -73.3, "LDA": -77.2, "HSE06": -72.9, "methods_agree_on_the_sign": "yes"}, "the polar phase's gap, in eV": {"r²SCAN+rVV10": -0.57, "r²SCAN": -0.51, "PBEsol": -0.47, "LDA": -0.5, "HSE06": -0.59, "methods_agree_on_the_sign": "yes"}, "the polar phase's last filled and first empty levels, in eV": {"HSE06": [0.03, -0.55]}}, "phases": {"polar orthorhombic (Pca2₁)": {"search": "PET-MAD relaxed 315 starts, of which 153 kept this phase, and r²SCAN+rVV10 refined 14.", "r²SCAN+rVV10": {"a_b_c_A": [5.252, 5.044, 5.094], "volume_per_cation_site_A3": 33.73, "by_element": {"Y": {"coordination": 6.6, "bond_A": 2.271, "bader_charge_e": 2.25}, "Hf": {"coordination": 6.6, "bond_A": 2.125, "bader_charge_e": 2.72}, "Zr": {"coordination": 6.5, "bond_A": 2.136, "bader_charge_e": 2.68}, "Ga": {"coordination": 5.1, "bond_A": 1.969, "bader_charge_e": 1.99}, "O": {"coordination": 3.3, "bond_A": 2.123, "bader_charge_e": -1.36}}, "mean_anion_shifts_from_fluorite_A": {"tetragonal_along_a": 0.342, "polar_along_c": 0.247, "antipolar_along_c": 0.259}, "rms_shift_from_the_pure_phase_A": 0.16}, "r²SCAN": {"a_b_c_A": [5.269, 5.056, 5.108]}, "PBEsol": {"a_b_c_A": [5.244, 5.039, 5.088]}, "LDA": {"a_b_c_A": [5.195, 5.002, 5.046]}, "gap_eV": {"r²SCAN+rVV10": 4.01, "r²SCAN": 4.07, "PBEsol": 3.56, "LDA": 3.55, "HSE06": 5.13}, "lowest_sites_found": [{"what": "anion vacancy", "bonded_sites": ["Ga", "Hf", "Zr"], "nearest_dopant_A": 2.1, "nearest_vacancy_A": 2.8}, {"what": "anion vacancy", "bonded_sites": ["Ga", "Zr", "Zr"], "nearest_dopant_A": 2.2, "nearest_vacancy_A": 2.8}]}, "monoclinic (P2₁/c)": {"search": "PET-MAD relaxed 171 starts, of which 171 kept this phase, and r²SCAN+rVV10 refined 18.", "r²SCAN+rVV10": {"a_b_c_A": [5.298, 5.134, 5.174], "angles_deg": [90.0, 90.0, 98.9], "volume_per_cation_site_A3": 34.76, "by_element": {"Y": {"coordination": 6.7, "bond_A": 2.271, "bader_charge_e": 2.25}, "Hf": {"coordination": 6.5, "bond_A": 2.115, "bader_charge_e": 2.71}, "Zr": {"coordination": 6.6, "bond_A": 2.138, "bader_charge_e": 2.68}, "Ga": {"coordination": 4.8, "bond_A": 1.972, "bader_charge_e": 1.99}, "O": {"coordination": 3.3, "bond_A": 2.124, "bader_charge_e": -1.35}}}, "r²SCAN": {"a_b_c_A": [5.32, 5.153, 5.186], "angles_deg": [90.0, 90.0, 99.2]}, "PBEsol": {"a_b_c_A": [5.297, 5.135, 5.174], "angles_deg": [90.0, 90.0, 99.4]}, "LDA": {"a_b_c_A": [5.247, 5.091, 5.133], "angles_deg": [90.0, 90.0, 99.3]}, "gap_eV": {"r²SCAN+rVV10": 4.37, "r²SCAN": 4.38, "PBEsol": 3.81, "LDA": 3.81, "HSE06": 5.5}, "last_filled_and_first_empty_levels'_shifts_from_the_polar_phase_eV": {"HSE06": [-0.03, 0.35]}, "lowest_sites_found": [{"what": "anion vacancy", "bonded_sites": ["Ga", "Hf", "Zr"], "nearest_dopant_A": 2.1, "nearest_vacancy_A": 8.5}, {"what": "anion vacancy", "bonded_sites": ["Ga", "Hf", "Hf"], "nearest_dopant_A": 2.1, "nearest_vacancy_A": 8.5}]}, "antipolar orthorhombic (Pbca)": {"search": "PET-MAD relaxed 171 starts, of which 171 kept this phase, and r²SCAN+rVV10 refined 18.", "r²SCAN+rVV10": {"a_b_c_A": [5.234, 5.028, 5.091], "volume_per_cation_site_A3": 33.49, "by_element": {"Y": {"coordination": 6.8, "bond_A": 2.285, "bader_charge_e": 2.25}, "Hf": {"coordination": 6.7, "bond_A": 2.129, "bader_charge_e": 2.72}, "Zr": {"coordination": 6.5, "bond_A": 2.134, "bader_charge_e": 2.68}, "Ga": {"coordination": 5.3, "bond_A": 1.987, "bader_charge_e": 2.0}, "O": {"coordination": 3.3, "bond_A": 2.126, "bader_charge_e": -1.36}}}, "r²SCAN": {"a_b_c_A": [5.244, 5.042, 5.105]}, "PBEsol": {"a_b_c_A": [5.227, 5.024, 5.086]}, "LDA": {"a_b_c_A": [5.185, 4.984, 5.043]}, "gap_eV": {"r²SCAN+rVV10": 4.14, "r²SCAN": 4.17, "PBEsol": 3.68, "LDA": 3.63, "HSE06": 5.26}, "last_filled_and_first_empty_levels'_shifts_from_the_polar_phase_eV": {"HSE06": [-0.08, 0.05]}, "lowest_sites_found": [{"what": "anion vacancy", "bonded_sites": ["Ga", "Hf", "Zr"], "nearest_dopant_A": 2.2, "nearest_vacancy_A": 2.8}, {"what": "anion vacancy", "bonded_sites": ["Ga", "Zr", "Zr"], "nearest_dopant_A": 2.1, "nearest_vacancy_A": 2.8}]}, "tetragonal (P4₂/nmc)": {"search": "PET-MAD relaxed 179 starts, of which 179 kept this phase, and r²SCAN+rVV10 refined 18.", "r²SCAN+rVV10": {"a_b_c_A": [5.086, 5.152, 5.076], "volume_per_cation_site_A3": 33.25, "by_element": {"Y": {"coordination": 7.8, "bond_A": 2.32, "bader_charge_e": 2.26}, "Hf": {"coordination": 6.6, "bond_A": 2.13, "bader_charge_e": 2.73}, "Zr": {"coordination": 6.4, "bond_A": 2.143, "bader_charge_e": 2.69}, "Ga": {"coordination": 4.0, "bond_A": 1.89, "bader_charge_e": 1.99}, "O": {"coordination": 3.2, "bond_A": 2.128, "bader_charge_e": -1.36}}, "rms_shift_from_the_pure_phase_A": 0.23, "share_of_Hf_and_Zr_with_eight_bonds_of_those_that_vacancies_allow": 0.76}, "r²SCAN": {"a_b_c_A": [5.102, 5.171, 5.089]}, "PBEsol": {"a_b_c_A": [5.08, 5.14, 5.069]}, "LDA": {"a_b_c_A": [5.04, 5.082, 5.026]}, "gap_eV": {"r²SCAN+rVV10": 4.52, "r²SCAN": 4.49, "PBEsol": 4.02, "LDA": 4.01, "HSE06": 5.68}, "last_filled_and_first_empty_levels'_shifts_from_the_polar_phase_eV": {"HSE06": [-0.07, 0.48]}, "lowest_sites_found": [{"what": "anion vacancy", "bonded_sites": ["Ga", "Hf", "Hf", "Hf"], "nearest_dopant_A": 2.4, "nearest_vacancy_A": 6.3}, {"what": "anion vacancy", "bonded_sites": ["Hf", "Hf", "Hf", "Hf"], "nearest_dopant_A": 4.3, "nearest_vacancy_A": 6.3}]}, "non-polar orthorhombic (Pbcn)": {"search": "PET-MAD relaxed 403 starts, of which 47 kept this phase, and r²SCAN+rVV10 refined 13.", "not_found": "In r²SCAN+rVV10 it relaxed to a structure nearer to the tetragonal phase. It ended 0.28 Å rms from the pure tetragonal phase, with 2 atoms over 0.7 Å from its sites, and 18% of the way to the antipolar phase. That end lies at -11.7 meV per formula unit from the polar phase."}}, "r²SCAN+rVV10_structure_of_the_polar_phase": {"cell_A": [[10.503, 0.0, 0.0], [0.0, 10.087, 0.0], [0.0, 0.0, 10.188]], "fractional_positions": {"Y": "0.0161 0.0057 0.0031; 0.5093 0.5100 0.4986", "Hf": "0.0164 0.0078 0.5007; 0.9798 0.2419 0.7460; 0.0132 0.5040 0.5018; 0.9854 0.7381 0.2497; 0.2636 0.2404 0.4988; 0.2584 0.7273 0.4764; 0.4861 0.2551 0.2590; 0.4822 0.2436 0.7526; 0.5205 0.5150 0.9939; 0.4884 0.7404 0.2428; 0.7278 0.0059 0.7541; 0.7697 0.2458 0.9996; 0.7622 0.2369 0.4993; 0.7687 0.7419 0.9949", "Zr": "0.9860 0.2418 0.2523; 0.0164 0.5061 0.0001; 0.9829 0.7431 0.7464; 0.2405 0.0070 0.2493; 0.2283 0.0306 0.7593; 0.2676 0.2566 0.0123; 0.2365 0.5173 0.7485; 0.2580 0.7304 0.0077; 0.5216 0.0272 0.0149; 0.5098 0.0027 0.4989; 0.7387 0.0087 0.2522; 0.7349 0.5087 0.2476; 0.7373 0.5063 0.7485; 0.7652 0.7397 0.4957", "Ga": "0.2197 0.4933 0.2613; 0.5088 0.7206 0.7334", "O": "0.1424 0.1424 0.1306; 0.1164 0.1392 0.3770; 0.1252 0.1521 0.6237; 0.1233 0.1547 0.8718; 0.0697 0.4038 0.1771; 0.1794 0.4070 0.4307; 0.0654 0.4134 0.6829; 0.1903 0.4203 0.9287; 0.1418 0.6315 0.1317; 0.1082 0.6377 0.3750; 0.1361 0.6465 0.6208; 0.1119 0.6447 0.8748; 0.0869 0.8913 0.1785; 0.1836 0.9048 0.4298; 0.0814 0.9085 0.6755; 0.2087 0.8981 0.9076; 0.3911 0.1244 0.1351; 0.3648 0.1000 0.3806; 0.3749 0.1033 0.6308; 0.3713 0.1080 0.8863; 0.3184 0.3569 0.1838; 0.4273 0.3285 0.4318; 0.3192 0.3491 0.6741; 0.4326 0.3497 0.9250; 0.4013 0.6252 0.1059; 0.3514 0.6046 0.3484; 0.3784 0.6454 0.6205; 0.3726 0.6349 0.8635; 0.3402 0.8622 0.1447; 0.4245 0.8374 0.4192; 0.6374 0.1485 0.1264; 0.6144 0.1413 0.3763; 0.6284 0.1351 0.6287; 0.6159 0.1518 0.8792; 0.5665 0.4144 0.1739; 0.6824 0.3995 0.4182; 0.5689 0.4073 0.6914; 0.6890 0.4152 0.9335; 0.6414 0.6465 0.1200; 0.6196 0.6518 0.3672; 0.6413 0.6410 0.6231; 0.6167 0.6509 0.8689; 0.5748 0.9116 0.1806; 0.6792 0.9100 0.4350; 0.5377 0.8972 0.6898; 0.6671 0.9076 0.9301; 0.8821 0.1126 0.1302; 0.8661 0.1047 0.3792; 0.8817 0.1007 0.6254; 0.8578 0.1095 0.8700; 0.8216 0.3462 0.1739; 0.9309 0.3372 0.4321; 0.8164 0.3380 0.6744; 0.9377 0.3371 0.9268; 0.8885 0.6111 0.1220; 0.8666 0.6029 0.3741; 0.8857 0.6071 0.6230; 0.8661 0.6024 0.8738; 0.8257 0.8468 0.1710; 0.9321 0.8427 0.4243; 0.8133 0.8437 0.6773; 0.9261 0.8368 0.9164"}}, "run_times": ["one phase's search with PET-MAD, and its r²SCAN+rVV10 relaxations in our DFT code, 20 runs (94 atoms): 647 to 7,419 s each on 8 vCPUs (AMD EPYC, Intel Xeon).", "tighter r²SCAN+rVV10 relaxations of the phases in our DFT code, 12 runs (94 atoms): 50 to 196 s each on 8 vCPUs (AMD EPYC, Intel Xeon).", "r²SCAN+rVV10 single points in our DFT code, with a search for lower electronic states and Bader charges (94 atoms): 1,597 s on 8 vCPUs (Intel Xeon).", "the phases, bands and saddle relaxed again in r²SCAN, in our DFT code, with steps from PET-MAD (94 atoms): 4,032 s on 8 vCPUs (Intel Xeon).", "tighter r²SCAN relaxations of the phases in our DFT code (94 atoms): 397 s on 8 vCPUs (AMD EPYC).", "r²SCAN single points in our DFT code, with a search for lower electronic states (94 atoms): 748 s on 8 vCPUs (AMD EPYC).", "the phases, bands and saddle relaxed again in PBEsol, in our DFT code, with steps from PET-MAD (94 atoms): 1,370 s on 8 vCPUs (Intel Xeon).", "tighter PBEsol relaxations of the phases in our DFT code (94 atoms): 693 s on 8 vCPUs (Intel Xeon).", "PBEsol single points in our DFT code, with a search for lower electronic states (94 atoms): 186 s on 8 vCPUs (Intel Xeon).", "the phases, bands and saddle relaxed again in LDA, in our DFT code, with steps from PET-MAD (94 atoms): 2,132 s on 8 vCPUs (Intel Xeon).", "tighter LDA relaxations of the phases in our DFT code (94 atoms): 258 s on 8 vCPUs (AMD EPYC).", "LDA single points in our DFT code, with a search for lower electronic states (94 atoms): 149 s on 8 vCPUs (Intel Xeon).", "HSE06 single points in our DFT code, with a search for lower electronic states (94 atoms): 2,592 s on 16 vCPUs (AMD EPYC).", "r²SCAN+rVV10 single points in our DFT code, with a search for lower electronic states, 2 runs (94 atoms): 298 to 644 s each on 8 vCPUs (Intel Xeon).", "HSE06 single points in our DFT code, with a search for lower electronic states, 2 runs (94 atoms): 14 s each on one H100."]}